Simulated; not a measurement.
{"formula": "RbPu2Cl7", "space_group": "Cmmm", "property": "magnetic ground state among collinear orders", "method": {"name": "r²SCAN+rVV10", "program": "dft", "known_error": "On compounds of Ce, Yb and the actinides in our tests, it told rightly whether a magnet has a net moment or is an antiferromagnet in 29 of 41, and gave moments to 30 of 43 that have no magnetic order."}, "notes": ["The moments are spins alone, and a site's is that within a sphere whose radius is about 0.4 of its atom's shortest bond.", "The values with spin–orbit coupling rest on a further run, with no atom moved and the spins started along c. All the others leave it out. A small change in an actinide's spin doesn't show that the coupling matters little.", "A partly filled 5f shell has several states in r²SCAN, and a calculation can end in one that is up to 0.1 eV per atom above the lowest, with another gap and another ranking of the magnetic orders.", "The moments on plutonium are the spins alone, without the orbital moment, which opposes the spin and is usually as large or larger. The real moments on plutonium, and their order, may be quite different, or they may vanish. With five 5f electrons plutonium's real moment is about 1 μB at most, and with six it is zero, so a larger spin here doesn't mean a larger real moment.", "The fillings of the 5f orbitals in these states weren't compared, so some of the difference between them may not be a coupling of the spins.", "r²SCAN puts the filled 5f levels of plutonium too high and the empty ones too low, so the real gap may be much wider than r²SCAN's, as it was by 1.5 to 2 eV in our tests of three dioxides.", "With spin–orbit coupling a gap in r²SCAN+rVV10 is usually too narrow, so it needn't be nearer the real one than the gap without."], "caution": "Some of these results are doubtful; see the notes after them.", "structure": {"cell": {"a": 8.642, "b": 13.853, "c": 5.385}, "sites": [["Rb", "2a", 0, 0, 0], ["Pu", "4j", 0, 0.303, 0.5], ["Cl", "2c", 0.5, 0, 0.5], ["Cl", "4i", 0, 0.2876, 0], ["Cl", "8q", 0.1872, 0.1372, 0.5]], "relaxed_in": "r²SCAN+rVV10", "starting_structure": "a calculated one from the Alexandria database"}, "values": {"magnetic_order": "antiferromagnetic", "kind_of_order_is_decided_in_this_method": true, "net_moment_μB_per_formula_unit": 0.0, "site_moments_μB": {"Pu": [4.69, -4.69]}, "with_spin_orbit": {"sizes_of_spin_moments_μB": {"Pu": 4.52}}, "without_it_on_the_same_k_points": {"sizes_of_spin_moments_μB": {"Pu": 4.69}}, "list_of_orders": [{"order": "spins opposed in half of the Pu–Pu pairs at 4.56 Å, none at 5.40 Å and none at 5.45 Å", "energy_meV_per_magnetic_atom": -124}, {"order": "the ground state's order (spins opposed in none of the Pu–Pu pairs at 4.56 Å, all at 5.40 Å and none at 5.45 Å)", "energy_meV_per_magnetic_atom": -124}, {"order": "spins opposed in none of the Pu–Pu pairs at 4.56 Å, all at 5.40 Å and all at 5.45 Å", "energy_meV_per_magnetic_atom": -122}, {"order": "spins opposed in half of the Pu–Pu pairs at 4.56 Å, all at 5.40 Å and none at 5.45 Å", "energy_meV_per_magnetic_atom": -79}, {"order": "parallel spins", "energy_meV_per_magnetic_atom": 0}]}, "ground_state": {"method": "r²SCAN+rVV10", "program": "dft", "energy_above_hull_meV_per_atom": 67}, "notes_on_the_results": {"notes": ["By their coarse meshes of k-points, the list's energies can be several meV off.", "Spins are parallel out to 4.56 Å, and opposed in all of the Pu–Pu pairs at 5.38 Å and in none at 5.46 Å. The spins form alternating (001) layers, 5.4 Å apart. The pairs that Cl bridges at over 140° are Pu–Cl–Pu at 5.38 Å (171°), all opposed; and Pu–Cl–Pu at 5.46 Å (180°), all parallel.", "This is the lowest state found from 12 collinear starts. The list's distances and energies, per Pu, are from rougher runs with fewer k-points, on the structure relaxed from parallel spins. With the two compared states relaxed and with the full k-points, this state lies 134 meV per Pu below parallel spins. The list leaves out further states, from −38 up."]}}